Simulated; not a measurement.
{"formula": "C18H30Ni2O24Zn", "space_group": "C2", "property": "magnetic ground state among collinear orders", "method": {"name": "r²SCAN+U+rVV10 (U = 2.4 eV on Ni)", "program": "dft", "known_error": "On oxides and halides with a U in our tests, it told rightly whether a magnet has a net moment or is an antiferromagnet in 158 of 184, missed measured ordered moments by 0.3 μB on average, and gave an order to 10 of 11 that really have none. Its competing phases and elements may have used any of our builds. Put on one zero, their energies agreed within 0.13 meV per atom in nine of ten, but about one magnetic run in fifty ended in another state."}, "notes": ["The moments are spins alone, and a site's is that within a sphere whose radius is about 0.4 of its atom's shortest bond.", "This is the lowest state found from 13 collinear starts.", "In our tests on oxides of divalent Mn or Ni, the gap in r²SCAN with a U was mostly too narrow, by up to 1.8 eV."], "caution": "Some of these results are doubtful; see the notes after them.", "values": {"magnetic_order": "ferromagnetic", "kind_of_order_is_decided_in_this_method": false, "net_moment_μB_per_formula_unit": 4.0, "magnetisation_T": 0.071, "site_moments_μB": {"Ni": 1.73}}, "structure": {"cell": {"a": 16.871, "b": 12.98, "c": 6.383, "beta": 111}, "sites": [["Zn", "2a", 0, 0.0029, 0], ["Ni", "4c", 0.2418, 0.2128, 0.7662], ["H", "2a", 0, 0.605, 0], ["H", "2b", 0, 0.3379, 0.5], ["H", "4c", 0.0623, 0.9304, 0.6845], ["H", "4c", 0.0775, 0.8754, 0.339], ["H", "4c", 0.0923, 0.0447, 0.7013], ["H", "4c", 0.1183, 0.8678, 0.1484], ["H", "4c", 0.1323, 0.319, 0.2002], ["H", "4c", 0.1332, 0.6226, 0.6983], ["H", "4c", 0.1271, 0.1274, 0.4101], ["H", "4c", 0.1463, 0.7956, 0.863], ["H", "4c", 0.1698, 0.155, 0.0617], ["H", "4c", 0.1981, 0.05, 0.5644], ["H", "4c", 0.2134, 0.8772, 0.0313], ["H", "4c", 0.1845, 0.7641, 0.5301], ["H", "4c", 0.2446, 0.0784, 0.0785], ["H", "4c", 0.2475, 0.3505, 0.4502], ["C", "2a", 0, 0.1953, 0], ["C", "2a", 0, 0.3083, 0], ["C", "2a", 0, 0.5216, 0], ["C", "2b", 0, 0.4211, 0.5], ["C", "2b", 0, 0.635, 0.5], ["C", "2b", 0, 0.7496, 0.5], ["C", "4c", 0.0747, 0.3615, 0.1133], ["C", "4c", 0.0747, 0.4739, 0.6132], ["C", "4c", 0.075, 0.581, 0.6112], ["C", "4c", 0.0752, 0.4684, 0.1119], ["C", "4c", 0.1523, 0.4122, 0.7355], ["C", "4c", 0.1568, 0.5249, 0.2264], ["O", "4c", 0.063, 0.9948, 0.7639], ["O", "4c", 0.067, 0.1452, 0.1089], ["O", "4c", 0.0705, 0.7975, 0.5681], ["O", "4c", 0.0871, 0.913, 0.218], ["O", "4c", 0.1468, 0.3162, 0.703], ["O", "4c", 0.1573, 0.6194, 0.1804], ["O", "4c", 0.1567, 0.1058, 0.565], ["O", "4c", 0.1745, 0.8156, 0.0192], ["O", "4c", 0.2177, 0.458, 0.866], ["O", "4c", 0.2197, 0.476, 0.3591], ["O", "4c", 0.2244, 0.1499, 0.0429], ["O", "4c", 0.2372, 0.7781, 0.5072]], "relaxed_in": "r²SCAN+U+rVV10 (U = 2.4 eV on Ni)", "starting_structure": "a measured one from the Crystallography Open Database"}, "ground_state": {"method": "r²SCAN+U+rVV10", "program": "dft", "energy_above_hull_meV_per_atom": 85}, "notes_on_the_results": {"notes": ["The lowest orders that were compared lie within 1 meV per magnetic atom of each other, so in this method the crystal would order only below about 10 K, if at all, unless other pairs of spins couple more strongly.", "The magnetic order is undecided, since the lowest states are too close to rank with confidence. One of them has opposed spins and no net moment, and the values are for another."]}}